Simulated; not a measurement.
{"formula": "RbKUS4", "space_group": "Cmcm", "property": "band gap", "method": {"name": "HSE06, without phonons or spin–orbit coupling, but for the values that name the coupling", "program": "dft", "known_error": "In our three tests on gaps that end in an empty f level, HSE06 without spin–orbit coupling lay 0 to 1.1 eV above the measured optical gap."}, "notes": ["The change that spin–orbit coupling makes to the gap is from HSE06 made self-consistent with it.", "Coordinates of k are in the reciprocal axes of the conventional cell.", "The remaining notes are on the crystal's structure and ground state.", "The ground state's two gaps alone don't show whether spin–orbit coupling has inverted the bands."], "values": {"band_gap_eV": 1.35, "gap_type": "direct", "valence_top_at": "Γ", "conduction_bottom_at": "Γ", "least_direct_gap_eV": 1.35, "band_gap_with_spin_orbit_eV": 0.96, "least_direct_gap_with_spin_orbit_eV": 0.96}, "structure": {"cell": {"a": 7.28, "b": 16.03, "c": 7.28}, "sites": [["Rb", "4c", 0, 0.1038, 0.25], ["K", "4c", 0, 0.3921, 0.25], ["U", "4c", 0, 0.7485, 0.25], ["S", "4c", 0, 0.5957, 0.25], ["S", "4c", 0, 0.9006, 0.25], ["S", "8d", 0.25, 0.25, 0]], "relaxed_in": "r²SCAN+rVV10", "starting_structure": "a calculated one from the Alexandria database"}, "ground_state": {"method": "r²SCAN+rVV10", "program": "dft", "energy_above_hull_meV_per_atom": 55, "band_gap_eV": 0.64, "band_gap_with_spin_orbit_eV": 0.29, "magnetic_order": "none"}, "notes_on_the_results": {"notes": ["The valence bands are as high at the zone-boundary point k = (0, 1, 0), to within 0.01 eV."]}, "run_times": {"this_property": ["HSE06 single point with band energies, 3 runs (14 atoms): from 2.5 min (15 k-points, bands at 6 k-points) to 4.0 min (3×3×3 k-mesh, bands at 6 k-points) on 16 vCPUs, summing to 9.6 min.", "HSE06+SOC single point with band energies, 2 runs (14 atoms, 3×3×3 k-mesh): 11 min (bands at 1 k-point) and 15 min (bands at 5 k-points) on 32 vCPUs (Intel Xeon).", "Together these used 16 vCPU-hours."]}}